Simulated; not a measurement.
{"formula": "ZrMn2Ni9", "space_group": "P4/mmm", "property": "electric field gradients and quadrupole couplings", "method": {"name": "r²SCAN", "program": "our DFT code", "known_error": "In our tests on 74 crystals, none a known magnet or with a U, 83 quadrupole couplings lay typically 10% from the measured ones, but small ones can be far off, and in four salts with nearly degenerate d orbitals Fe's Mössbauer splittings were mostly 1.6 to 3 times too large."}, "notes": ["The gradients are for atoms at rest. Vzz is the tensor's principal value of largest size. A coupling is the size of eQVzz/h, for the isotope's tabulated quadrupole moment Q (Stone, IAEA, INDC(NDS)-0833, 2021). A site's number counts its element's sites in the structure's order.", "The gradient at Ni1, Ni2, Ni3 and Ni4 is less sure than the known error says. In our repeats of gradients over 0.3 × 10²¹ V/m² that passed our other checks, our DFT code's and VASP's sizes differed by over a quarter at 17 of 48 sites of Ni and 12 of 44 of Ir, against 4% of all others.", "The gradients are those of the magnetic state, whose order, uneven filling of the orbitals or slight distortion can give a site a gradient or an asymmetry that the structure's symmetry forbids. Where it makes a site's atoms differ, the largest is given. An NQR line leaves out the hyperfine field of that order, which would split it.", "The remaining notes are on the crystal's structure and ground state.", "r²SCAN can give a metal moments that are too large, or that the real one lacks, and can choose the wrong order."], "caution": "Some of these results are doubtful; see the notes after them.", "values": {"sites": {"Zr": {"Vzz_1e21_V_per_m2": -0.21, "asymmetry": 0.0, "isotope": "91Zr", "quadrupole_coupling_size_MHz": 0.893, "highest_NQR_line_MHz": 0.268}, "Mn": {"Vzz_1e21_V_per_m2": -0.27, "asymmetry": 0.0, "Vzz_axis": "along c", "isotope": "55Mn", "quadrupole_coupling_size_MHz": 2.18, "highest_NQR_line_MHz": 0.653}, "Ni1": {"Vzz_1e21_V_per_m2": -5.03, "asymmetry": 0.0, "isotope": "61Ni", "quadrupole_coupling_size_MHz": 19.7, "highest_NQR_line_MHz": 9.86}, "Ni2": {"Vzz_1e21_V_per_m2": 1.36, "asymmetry": 0.55, "isotope": "61Ni", "quadrupole_coupling_size_MHz": 5.34, "highest_NQR_line_MHz": 2.8}, "Ni3": {"Vzz_1e21_V_per_m2": 1.81, "asymmetry": 0.0, "isotope": "61Ni", "quadrupole_coupling_size_MHz": 7.09, "highest_NQR_line_MHz": 3.54}, "Ni4": {"Vzz_1e21_V_per_m2": 0.47, "asymmetry": 0.98, "isotope": "61Ni", "quadrupole_coupling_size_MHz": 1.85, "highest_NQR_line_MHz": 1.06}}}, "structure": {"cell": {"a": 3.622, "c": 10.771}, "sites": [["Zr", "1a", 0, 0, 0], ["Mn", "2g", 0, 0, 0.3406], ["Ni", "1c", 0.5, 0.5, 0], ["Ni", "2e", 0, 0.5, 0.5], ["Ni", "2h", 0.5, 0.5, 0.3375], ["Ni", "4i", 0, 0.5, 0.1776]], "relaxed_in": "r²SCAN", "starting_structure": "a calculated one from the Alexandria database"}, "ground_state": {"method": "r²SCAN", "program": "our DFT code", "energy_above_hull_meV_per_atom": 37, "magnetic_order": "ferromagnetic"}, "notes_on_the_results": {"notes": ["At Mn, a coarser mesh of k-points changes the gradient by 8%.", "By Löwdin's projections, Mn's d orbitals hold 5.69 electrons, and dxy + dx²−y² − (dxz + dyz)/2 − dz² is −0.01, with z along the axis of Vzz. These counts move charge from anions to cations, so they compare only between sites with like neighbours, and to about 0.03 electron. A positive imbalance makes Vzz more positive, but uneven p orbitals, which aren't counted, often outweigh it.", "At Zr, Ni1, Ni2, Ni3 and Ni4, a coarser mesh of k-points may change the gradient by up to a quarter, or by 0.04 × 10²¹ V/m² where it is small.", "Where the asymmetry is near 1, Vzz's sign and axis say little."]}, "run_times": {"this_property": ["Our DFT code, r²SCAN single point with electric field gradients, 2 runs (12 atoms, spin-polarised): 55 s (588 k-points) and 2.4 min (1,296 k-points) on 16 vCPUs (Intel Xeon).", "Our DFT code, r²SCAN single point (12 atoms, 784 k-points, spin-polarised): 90 s on 16 vCPUs (Intel Xeon).", "Together these used 77 vCPU-minutes."]}}